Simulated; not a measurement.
{"formula": "Au2(Se6)(AsF6)2", "space_group": "P-1", "property": "band gap under pressure", "method": {"name": "r²SCAN+rVV10, from cells of slightly less and more volume with the shape and atoms relaxed, at 0 K", "program": "dft", "known_error": "In our tests of r²SCAN on nine mostly stiff crystals without moments, the gap's dE/d ln V was on average 1.0 eV from the measured one and its dE/dP 7 meV per GPa, though a soft crystal's error per GPa can be many times that."}, "notes": ["Its molecules, chains or layers are only weakly bound to one another, so the modulus, and any slope per GPa, is rough.", "The slopes leave out spin–orbit coupling, which can change them.", "The remaining notes are on the crystal's structure and ground state.", "In our tests on compounds of Rh, Ir, Pd, Pt or Au with oxygen or a halogen, the gap in r²SCAN+rVV10 was typically 30 to 50% narrower than HSE06's, which may itself be too wide."], "caution": "Some of these results are doubtful; see the notes after them.", "structure": {"cell": {"a": 5.499, "b": 8.812, "c": 9.092, "alpha": 58.27, "beta": 82.09, "gamma": 85.14}, "sites": [["Au", "1a", 0, 0, 0], ["Au", "1e", 0.5, 0.5, 0], ["As", "2i", 0.0201, 0.7002, 0.6093], ["Se", "2i", 0.341, 0.0258, 0.7795], ["Se", "2i", 0.3846, 0.2221, 0.0364], ["Se", "2i", 0.4569, 0.7402, 0.2351], ["F", "2i", 0.0501, 0.5155, 0.2163], ["F", "2i", 0.0924, 0.3474, 0.5314], ["F", "2i", 0.1015, 0.9087, 0.4309], ["F", "2i", 0.1228, 0.7496, 0.7527], ["F", "2i", 0.2718, 0.2235, 0.3564], ["F", "2i", 0.314, 0.6248, 0.5778]], "relaxed_in": "r²SCAN+rVV10", "starting_structure": "a guess, made by putting other elements into another crystal's structure, and relaxing or resizing it with learned potentials"}, "values": {"gap_slope_with_pressure_meV_per_GPa": -4.3, "gap_slope_with_log_volume_eV": 0.12, "least_direct_gap_slope_with_log_volume_eV": 0.85, "hydrostatic_bulk_modulus_GPa": 27.2}, "ground_state": {"method": "r²SCAN+rVV10", "program": "dft", "energy_above_hull_meV_per_atom": 0, "band_gap_eV": 1.41, "band_gap_with_spin_orbit_eV": 1.35, "magnetic_order": "none"}, "notes_on_the_results": {"notes": ["With 2% less and more volume (steps of 0.02 in ln V), and the shape and atoms relaxed, the pressure changes by +0.58 and −0.50 GPa, which is a bulk modulus of 27.2 GPa. Each 1% of volume changes a by 0.53%, b by 0.09% and c by 0.26%, and the angles too.", "The r²SCAN+rVV10 gap changes by −3 meV when squeezed and by +1 meV when stretched, so dE/d ln V is 0.12 eV and dE/dP is −4.3 meV per GPa. The two sides differ, so that slope is rough.", "The least direct gap changes by −18 meV when squeezed and by +16 meV when stretched, so its dE/d ln V is 0.85 eV and its dE/dP is −31.2 meV per GPa.", "A slope of under 1 eV in the volume is within the method's error, so even its sign is unsure."]}, "run_times": {"this_property": ["r²SCAN+rVV10 relaxation in a fixed cell, 11 runs (22 atoms, 112 k-points): from 31 s (3 steps) to 79 s (6 steps) on 16 vCPUs, summing to 10 min.", "r²SCAN+rVV10 single point with band energies, 3 runs (22 atoms, 36 k-points, bands at 75 k-points): 19 to 20 s each on 16 vCPUs, summing to 59 s.", "Together these used 3.0 vCPU-hours."]}}